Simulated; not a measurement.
{"material": "KTaO₃/PbTiO₃ on Ba₀.₅Pb₀.₅Sn₀.₅Ti₀.₅O₃(001)", "family": "junctions of perovskite oxides", "design": {"substrate": "Ba0.5Pb0.5Sn0.5Ti0.5O3", "face": "001", "first": "KTaO3", "second": "PbTiO3"}, "junction": "KTaO₃/PbTiO₃ on Ba₀.₅Pb₀.₅Sn₀.₅Ti₀.₅O₃(001)", "structure": "perovskite", "substrate": "Ba₀.₅Pb₀.₅Sn₀.₅Ti₀.₅O₃", "face": "(001)", "method": {"program": "dft", "version": "0.2.0 for most permittivities and relaxations of superlattices", "settings": "PAW at 520 eV. Each layer is relaxed in r²SCAN as a strained bulk crystal. Its band edges are those of a dielectric-dependent hybrid, which is PBE0 with its share of exact exchange set once to the inverse of the layer's electronic permittivity in r²SCAN. r²SCAN adds the shifts from a finer k-mesh and from spin–orbit coupling. The potentials at the atoms of an r²SCAN superlattice line up the two layers, whose middles are held while the interfaces relax, and the barriers are the mean of its two interfaces'."}, "check_against_measurements": {"summary": "The barrier for holes was compared with five measured junctions (Schafranek et al., 2011; Treske et al., 2015; Baniecki et al., 2017; Kim et al., 2019; Hoffmann et al., 2026), which are too few for a verdict. Two of the five are photoemission values that their authors think 0.3 and 0.4 eV too small, and two more junctions were left out since laboratories disagree. Its mean error was 0.58 eV in a value, more than the measured values' mean size of 0.34 eV, and 0.43 eV in a change between two junctions, which beats predicting no change (0.73 eV) only through one of the five. Two barriers calculated as 1.1 eV were measured as 0.16 and 0.30 eV, and one calculated as −0.54 eV as 0.15 eV. HSE06, which hadn't been chosen beforehand, did better on the same five, with 0.37 eV in a value and 0.16 eV in a change. The barrier for electrons did worse than predicting no change, with a mean error of 1.2 eV on six junctions, whose values were derived from valence offsets and gaps, or from tunnelling fits that their authors call underestimates (Kim et al., 2017 and 2019; Cho et al., 2021). Alloys and the gaps are unchecked.", "properties": {"barrier for holes": {"bar": "missed, with too few cases, an error in a change of 0.43 eV, against a bar of 0.35 and 0.73 for predicting no change, and an error in a value of 0.58 eV, against a bar of 0.17", "least_change_taken_as_resolved": "0.75 eV"}}, "failed": {"barrier for electrons": "an error in a change of 0.83 eV, against a bar of 0.13 and 0.27 for predicting no change"}}, "warnings": "An alloy is one small ordered cell, the interfaces are undoped, and the atoms don't vibrate. Whether a layer could be grown, or would relax its strain, separate or take another structure, is untested. Each bulk layer keeps a centre of inversion, so a ferroelectric is calculated unpolarised. The superlattice's free planes can polarise. In five junctions with a titanate, barring their moves in the plane changed the r²SCAN line-up by up to 0.05 eV. Relaxed in the DFT code's r²SCAN, eleven alloys' lattice constants lay from 0.1% below to 0.8% above the interpolated ones, so an alloy's strains can be out by that much. Two B cations in equal amounts are in rock-salt order, whose gap may be far from a random alloy's. The layers share an AO plane at one interface and a BO₂ plane at the other, and the barriers are the mean of the two. Those planes leave no charge even where the cations' valences differ, so any electron gas is left out.", "definitions": "The barrier for electrons is the second layer's conduction edge less the first's, and that for holes is the first's valence edge less the second's. Of the four methods, the last is the result, and the only one that the check against measurements speaks of. The substrate only sets the lattice in the plane. Strain is positive under tension, against a lattice that in an alloy is interpolated linearly between calculated ones.", "barriers_from_the_first_layer_into_the_second_eV": {"r²SCAN": {"electrons": -0.23, "holes": -0.621}, "HSE06": {"electrons": -0.059, "holes": -0.917}, "dielectric-dependent hybrid": {"electrons": -0.326, "holes": -1.162}, "that hybrid with spin–orbit coupling": {"electrons": -0.219, "holes": -1.157}}, "calculated_alignment": "straddling (type I)", "layers": [{"material": "KTaO₃", "is_an_ordered_model_of_an_alloy": false, "strains_along_the_cell_vectors_in_the_plane_percent": [1.08, 1.08], "principal_strains_in_the_plane_percent": [1.08, 1.08], "strain_along_the_growth_percent": -0.37, "mean_bonds_A": {"Ta–O": 2.007}, "mean_B_O_B_angles_degrees": {"in the plane": 180.0, "across the plane": 180.0}, "electronic_permittivity_r2scan": 4.94, "share_of_exact_exchange": 0.202, "orbitals_of_the_edges_r2scan": {"valence": {"O 2p": 1.0}, "conduction": {"Ta 5d": 1.0}}, "gap_eV": {"r²SCAN": 2.548, "HSE06": 3.495, "dielectric-dependent hybrid": 3.822, "that hybrid with spin–orbit coupling": 3.682}, "structure_before_relaxing_A": {"symbols": ["O", "O", "O", "O", "O", "O", "O", "O", "O", "O", "O", "O", "Ta", "Ta", "Ta", "Ta", "K", "K", "K", "K"], "cell": [[5.704, 0.0, 0.0], [0.0, 5.704, 0.0], [0.0, 0.0, 7.928686]], "positions": [[1.2834, 1.5686, -0.198227], [4.1354, 1.2834, 0.198227], [1.5686, 4.4206, -0.198227], [4.4206, 4.1354, 0.198227], [0.285185, 0.0, 1.982171], [2.566815, 2.852, 1.982171], [1.2834, 1.5686, 4.16257], [4.1354, 1.2834, 3.766116], [1.5686, 4.4206, 4.16257], [4.4206, 4.1354, 3.766116], [-0.285185, 0.0, 5.946514], [3.137185, 2.852, 5.946514], [0.0, 0.0, 0.0], [2.852, 2.852, 0.0], [0.0, 0.0, 3.964343], [2.852, 2.852, 3.964343], [2.852, 0.0, 1.982171], [0.0, 2.852, 1.982171], [2.852, 0.0, 5.946514], [0.0, 2.852, 5.946514]]}, "structure_after_relaxing_A": {"symbols": ["O", "O", "O", "O", "O", "O", "O", "O", "O", "O", "O", "O", "Ta", "Ta", "Ta", "Ta", "K", "K", "K", "K"], "cell": [[5.704, 0.0, 0.0], [0.0, 5.704, 0.0], [0.0, 0.0, 7.950139]], "positions": [[1.425997, 1.425993, 7.949926], [4.277997, 1.426007, 0.000213], [1.426003, 4.277993, 7.949926], [4.278003, 4.278007, 0.000213], [0.000313, 1.6e-05, 1.987535], [2.851687, 2.852016, 1.987535], [1.425997, 1.425993, 3.975283], [4.277997, 1.426007, 3.974856], [1.426003, 4.277993, 3.975283], [4.278003, 4.278007, 3.974856], [5.703687, -1.6e-05, 5.962604], [2.852313, 2.851984, 5.962604], [-0.0, -0.0, 0.0], [2.852, 2.852, 0.0], [-0.0, -0.0, 3.97507], [2.852, 2.852, 3.97507], [2.852034, -8.9e-05, 1.987535], [-3.4e-05, 2.851911, 1.987535], [2.851966, 8.9e-05, 5.962604], [3.4e-05, 2.852089, 5.962604]]}}, {"material": "PbTiO₃", "is_an_ordered_model_of_an_alloy": false, "strains_along_the_cell_vectors_in_the_plane_percent": [2.52, 2.52], "principal_strains_in_the_plane_percent": [2.52, 2.52], "strain_along_the_growth_percent": -2.01, "mean_bonds_A": {"Ti–O": 1.992}, "mean_B_O_B_angles_degrees": {"in the plane": 172.4, "across the plane": 170.2}, "electronic_permittivity_r2scan": 7.64, "share_of_exact_exchange": 0.131, "orbitals_of_the_edges_r2scan": {"valence": {"O 2p": 0.743, "Pb 6s": 0.256}, "conduction": {"O 2p": 0.006, "Ti 3d": 0.993}}, "gap_eV": {"r²SCAN": 1.697, "HSE06": 2.52, "dielectric-dependent hybrid": 2.333, "that hybrid with spin–orbit coupling": 2.307}, "structure_before_relaxing_A": {"symbols": ["O", "O", "O", "O", "O", "O", "O", "O", "O", "O", "O", "O", "Ti", "Ti", "Ti", "Ti", "Pb", "Pb", "Pb", "Pb"], "cell": [[5.704, 0.0, 0.0], [0.0, 5.704, 0.0], [0.0, 0.0, 7.752542]], "positions": [[1.2834, 1.5686, -0.193806], [4.1354, 1.2834, 0.193806], [1.5686, 4.4206, -0.193806], [4.4206, 4.1354, 0.193806], [0.285211, 0.0, 1.938135], [2.566789, 2.852, 1.938135], [1.2834, 1.5686, 4.070077], [4.1354, 1.2834, 3.682465], [1.5686, 4.4206, 4.070077], [4.4206, 4.1354, 3.682465], [-0.285211, 0.0, 5.814406], [3.137211, 2.852, 5.814406], [0.0, 0.0, 0.0], [2.852, 2.852, 0.0], [0.0, 0.0, 3.876271], [2.852, 2.852, 3.876271], [2.852, 0.0, 1.938135], [0.0, 2.852, 1.938135], [2.852, 0.0, 5.814406], [0.0, 2.852, 5.814406]]}, "structure_after_relaxing_A": {"symbols": ["O", "O", "O", "O", "O", "O", "O", "O", "O", "O", "O", "O", "Ti", "Ti", "Ti", "Ti", "Pb", "Pb", "Pb", "Pb"], "cell": [[5.704, 0.0, 0.0], [0.0, 5.704, 0.0], [0.0, 0.0, 7.710784]], "positions": [[1.425702, 1.426301, 7.576973], [4.277702, 1.425699, 0.13381], [1.426298, 4.278301, 7.576973], [4.278298, 4.277699, 0.13381], [0.166104, -8.7e-05, 1.927696], [2.685896, 2.851913, 1.927696], [1.425702, 1.426301, 3.989202], [4.277702, 1.425699, 3.721581], [1.426298, 4.278301, 3.989202], [4.278298, 4.277699, 3.721581], [5.537896, 8.7e-05, 5.783088], [3.018104, 2.852087, 5.783088], [-0.0, 0.0, 0.0], [2.852, 2.852, 0.0], [-0.0, 0.0, 3.855392], [2.852, 2.852, 3.855392], [2.891461, 0.000223, 1.927696], [-0.039461, 2.852223, 1.927696], [2.812539, -0.000223, 5.783088], [0.039461, 2.851777, 5.783088]]}}], "superlattice": {"thicknesses_A": {"KTaO₃": 21.9, "PbTiO₃": 25.1}, "atoms_held": [1, 3, 6, 8, 11, 14, 17, 20, 23, 26, 29, 31, 34, 36, 39, 42, 45, 48, 51, 53, 56, 59, 63, 66, 70, 73, 76, 79, 82, 85, 89, 92, 95, 98, 102, 105, 108, 111, 115, 118], "structure_before_relaxing_A": {"symbols": ["O", "O", "O", "O", "O", "O", "O", "O", "O", "O", "O", "O", "O", "O", "O", "O", "O", "O", "O", "O", "O", "O", "O", "O", "O", "O", "O", "O", "O", "O", "O", "O", "O", "Ta", "Ta", "Ta", "Ta", "Ta", "Ta", "Ta", "Ta", "Ta", "Ta", "Ta", "K", "K", "K", "K", "K", "K", "K", "K", "K", "K", "K", "O", "O", "O", "O", "O", "O", "O", "O", "O", "O", "O", "O", "O", "O", "O", "O", "O", "O", "O", "O", "O", "O", "O", "O", "O", "O", "O", "O", "O", "O", "O", "O", "O", "O", "O", "O", "O", "O", "O", "Ti", "Ti", "Ti", "Ti", "Ti", "Ti", "Ti", "Ti", "Ti", "Ti", "Ti", "Ti", "Ti", "Pb", "Pb", "Pb", "Pb", "Pb", "Pb", "Pb", "Pb", "Pb", "Pb", "Pb", "Pb", "Pb"], "cell": [[5.704, 0.0, 0.0], [0.0, 5.704, 0.0], [0.0, 0.0, 46.92293]], "positions": [[1.425997, 1.425993, 46.922717], [1.425997, 1.425993, 7.949926], [1.425997, 1.425993, 15.900065], [4.277997, 1.426007, 7.950352], [4.277997, 1.426007, 15.900491], [1.426003, 4.277993, 46.922717], [1.426003, 4.277993, 7.949926], [1.426003, 4.277993, 15.900065], [4.278003, 4.278007, 7.950352], [4.278003, 4.278007, 15.900491], [0.000313, 1.6e-05, 1.987535], [0.000313, 1.6e-05, 9.937674], [0.000313, 1.6e-05, 17.887813], [2.851687, 2.852016, 1.987535], [2.851687, 2.852016, 9.937674], [2.851687, 2.852016, 17.887813], [1.425997, 1.425993, 3.975283], [1.425997, 1.425993, 11.925422], [1.425997, 1.425993, 19.875561], [4.277997, 1.426007, 3.974856], [4.277997, 1.426007, 11.924995], [4.277997, 1.426007, 19.875134], [1.426003, 4.277993, 3.975283], [1.426003, 4.277993, 11.925422], [1.426003, 4.277993, 19.875561], [4.278003, 4.278007, 3.974856], [4.278003, 4.278007, 11.924995], [4.278003, 4.278007, 19.875134], [5.703687, 5.703984, 5.962604], [5.703687, 5.703984, 13.912743], [2.852313, 2.851984, 5.962604], [2.852313, 2.851984, 13.912743], [2.852313, 2.851984, 21.862882], [0.0, 0.0, -0.0], [0.0, 0.0, 7.950139], [0.0, 0.0, 15.900278], [2.852, 2.852, 7.950139], [2.852, 2.852, 15.900278], [0.0, 0.0, 3.97507], [0.0, 0.0, 11.925209], [0.0, 0.0, 19.875348], [2.852, 2.852, 3.97507], [2.852, 2.852, 11.925209], [2.852, 2.852, 19.875348], [2.852034, 5.703911, 1.987535], [2.852034, 5.703911, 9.937674], [2.852034, 5.703911, 17.887813], [5.703966, 2.851911, 1.987535], [5.703966, 2.851911, 9.937674], [5.703966, 2.851911, 17.887813], [2.851966, 8.9e-05, 5.962604], [2.851966, 8.9e-05, 13.912743], [3.4e-05, 2.852089, 5.962604], [3.4e-05, 2.852089, 13.912743], [3.4e-05, 2.852089, 21.862882], [1.425702, 1.426301, 23.656767], [1.425702, 1.426301, 31.367551], [1.425702, 1.426301, 39.078335], [4.277702, 1.425699, 23.924388], [4.277702, 1.425699, 31.635172], [4.277702, 1.425699, 39.345956], [4.277702, 1.425699, 0.13381], [1.426298, 4.278301, 23.656767], [1.426298, 4.278301, 31.367551], [1.426298, 4.278301, 39.078335], [4.278298, 4.277699, 23.924388], [4.278298, 4.277699, 31.635172], [4.278298, 4.277699, 39.345956], [4.278298, 4.277699, 0.13381], [0.166104, 5.703913, 25.718274], [0.166104, 5.703913, 33.429058], [0.166104, 5.703913, 41.139842], [2.685896, 2.851913, 25.718274], [2.685896, 2.851913, 33.429058], [2.685896, 2.851913, 41.139842], [1.425702, 1.426301, 27.77978], [1.425702, 1.426301, 35.490564], [1.425702, 1.426301, 43.201348], [4.277702, 1.425699, 27.512159], [4.277702, 1.425699, 35.222943], [4.277702, 1.425699, 42.933727], [1.426298, 4.278301, 27.77978], [1.426298, 4.278301, 35.490564], [1.426298, 4.278301, 43.201348], [4.278298, 4.277699, 27.512159], [4.278298, 4.277699, 35.222943], [4.278298, 4.277699, 42.933727], [5.537896, 8.7e-05, 21.862882], [5.537896, 8.7e-05, 29.573666], [5.537896, 8.7e-05, 37.28445], [5.537896, 8.7e-05, 44.995234], [3.018104, 2.852087, 29.573666], [3.018104, 2.852087, 37.28445], [3.018104, 2.852087, 44.995234], [0.0, 0.0, 23.790578], [0.0, 0.0, 31.501362], [0.0, 0.0, 39.212146], [2.852, 2.852, 23.790578], [2.852, 2.852, 31.501362], [2.852, 2.852, 39.212146], [2.852, 2.852, 0.0], [0.0, 0.0, 27.64597], [0.0, 0.0, 35.356754], [0.0, 0.0, 43.067538], [2.852, 2.852, 27.64597], [2.852, 2.852, 35.356754], [2.852, 2.852, 43.067538], [2.891461, 0.000223, 25.718274], [2.891461, 0.000223, 33.429058], [2.891461, 0.000223, 41.139842], [5.664539, 2.852223, 25.718274], [5.664539, 2.852223, 33.429058], [5.664539, 2.852223, 41.139842], [2.812539, 5.703777, 21.862882], [2.812539, 5.703777, 29.573666], [2.812539, 5.703777, 37.28445], [2.812539, 5.703777, 44.995234], [0.039461, 2.851777, 29.573666], [0.039461, 2.851777, 37.28445], [0.039461, 2.851777, 44.995234]]}, "structure_after_relaxing_A": {"symbols": ["O", "O", "O", "O", "O", "O", "O", "O", "O", "O", "O", "O", "O", "O", "O", "O", "O", "O", "O", "O", "O", "O", "O", "O", "O", "O", "O", "O", "O", "O", "O", "O", "O", "Ta", "Ta", "Ta", "Ta", "Ta", "Ta", "Ta", "Ta", "Ta", "Ta", "Ta", "K", "K", "K", "K", "K", "K", "K", "K", "K", "K", "K", "O", "O", "O", "O", "O", "O", "O", "O", "O", "O", "O", "O", "O", "O", "O", "O", "O", "O", "O", "O", "O", "O", "O", "O", "O", "O", "O", "O", "O", "O", "O", "O", "O", "O", "O", "O", "O", "O", "O", "Ti", "Ti", "Ti", "Ti", "Ti", "Ti", "Ti", "Ti", "Ti", "Ti", "Ti", "Ti", "Ti", "Pb", "Pb", "Pb", "Pb", "Pb", "Pb", "Pb", "Pb", "Pb", "Pb", "Pb", "Pb", "Pb"], "cell": [[5.704, 0.0, 0.0], [0.0, 5.704, 0.0], [0.0, 0.0, 46.92293]], "positions": [[1.369422, 1.41909, 46.919413], [1.425997, 1.425993, 7.949926], [1.406486, 1.418045, 15.894623], [4.277997, 1.426007, 7.950352], [4.26006, 1.433291, 15.896559], [1.369428, 4.284896, 46.919413], [1.426003, 4.277993, 7.949926], [1.406492, 4.285941, 15.894623], [4.278003, 4.278007, 7.950352], [4.260066, 4.270723, 15.896559], [-0.03665, 1.6e-05, 2.018572], [0.000313, 1.6e-05, 9.937674], [-0.019613, 1.6e-05, 17.878409], [2.841647, 2.852016, 2.005217], [2.851687, 2.852016, 9.937674], [2.825809, 2.852016, 17.873732], [1.410029, 1.414177, 3.987467], [1.425997, 1.425993, 11.925422], [1.414241, 1.417614, 19.86479], [4.267083, 1.433123, 3.992664], [4.277997, 1.426007, 11.924995], [4.256183, 1.426248, 19.853855], [1.410035, 4.289809, 3.987467], [1.426003, 4.277993, 11.925422], [1.414247, 4.286372, 19.86479], [4.267089, 4.270891, 3.992664], [4.278003, 4.278007, 11.924995], [4.256189, 4.277766, 19.853855], [5.692737, 5.703984, 5.972763], [5.703687, 5.703984, 13.912743], [2.840196, 2.851984, 5.969611], [2.852313, 2.851984, 13.912743], [2.853051, 2.851984, 21.817534], [0.113521, 0.0, 0.078715], [0.0, 0.0, 7.950139], [0.093937, 0.0, 15.892842], [2.852, 2.852, 7.950139], [2.945778, 2.852, 15.897579], [0.101811, 0.0, 4.008982], [0.0, 0.0, 11.925209], [0.12344, 0.0, 19.8559], [2.958801, 2.852, 3.968295], [2.852, 2.852, 11.925209], [2.95563, 2.852, 19.866417], [2.903197, 5.703911, 2.006254], [2.852034, 5.703911, 9.937674], [2.909008, 5.703911, 17.868634], [5.775448, 2.851911, 2.008459], [5.703966, 2.851911, 9.937674], [5.753117, 2.851911, 17.871073], [2.878569, 8.9e-05, 5.975214], [2.851966, 8.9e-05, 13.912743], [0.026206, 2.852089, 5.97549], [3.4e-05, 2.852089, 13.912743], [0.068603, 2.852089, 21.881323], [1.419387, 1.387346, 23.767046], [1.425702, 1.426301, 31.367551], [1.340643, 1.41947, 39.123789], [4.203528, 1.427137, 23.818789], [4.277702, 1.425699, 31.635172], [4.20104, 1.426009, 39.290218], [4.224324, 1.429069, 0.010924], [1.419983, 4.317256, 23.767046], [1.426298, 4.278301, 31.367551], [1.341239, 4.285132, 39.123789], [4.204124, 4.276261, 23.818789], [4.278298, 4.277699, 31.635172], [4.201636, 4.277389, 39.290218], [4.22492, 4.274329, 0.010924], [0.092068, 5.703913, 25.709208], [0.166104, 5.703913, 33.429058], [-0.084145, 5.703913, 41.145799], [2.823276, 2.851913, 25.717746], [2.685896, 2.851913, 33.429058], [2.667882, 2.851913, 41.15436], [1.494866, 1.436211, 27.719396], [1.425702, 1.426301, 35.490564], [1.324042, 1.430874, 43.105235], [4.356148, 1.428443, 27.56087], [4.277702, 1.425699, 35.222943], [4.179364, 1.416267, 43.054932], [1.495462, 4.268391, 27.719396], [1.426298, 4.278301, 35.490564], [1.324638, 4.273728, 43.105235], [4.356744, 4.274955, 27.56087], [4.278298, 4.277699, 35.222943], [4.17996, 4.287131, 43.054932], [5.580323, 8.7e-05, 21.816514], [5.666243, 8.7e-05, 29.573446], [5.537896, 8.7e-05, 37.28445], [5.547581, 8.7e-05, 45.005212], [3.056864, 2.852087, 29.576851], [3.018104, 2.852087, 37.28445], [2.741462, 2.852087, 45.01698], [0.205474, 0.0, 23.786516], [0.0, 0.0, 31.501362], [0.135466, 0.0, 39.193425], [2.959804, 2.852, 23.786065], [2.852, 2.852, 31.501362], [3.03161, 2.852, 39.226192], [3.035698, 2.852, 0.091344], [-0.162077, 0.0, 27.629027], [0.0, 0.0, 35.356754], [0.17428, 0.0, 43.061427], [2.698523, 2.852, 27.647291], [2.852, 2.852, 35.356754], [3.031064, 2.852, 43.099334], [2.819954, 0.000223, 25.717109], [2.891461, 0.000223, 33.429058], [3.157701, 0.000223, 41.145084], [5.590851, 2.852223, 25.705909], [5.664539, 2.852223, 33.429058], [5.999134, 2.852223, 41.154096], [3.112758, 5.703777, 22.022248], [2.617804, 5.703777, 29.593029], [2.812539, 5.703777, 37.28445], [3.107963, 5.703777, 44.997598], [-0.159428, 2.851777, 29.573042], [0.039461, 2.851777, 37.28445], [0.32118, 2.851777, 45.015117]]}}, "run_times": ["r²SCAN relaxation of a strained layer in the DFT code, 4 runs (20 atoms): 40 to 49 s each on 16 vCPUs (AMD EPYC, Intel Xeon).", "r²SCAN bands and permittivity of a strained layer in the DFT code, 2 runs (20 atoms): 105 to 123 s each on 16 vCPUs (Intel Xeon).", "r²SCAN, HSE06, dielectric-dependent hybrid and spin–orbit levels of a strained layer in the DFT code, 2 runs (20 atoms): 87 to 162 s each on 16 vCPUs (AMD EPYC, Intel Xeon).", "r²SCAN relaxation of the superlattice (120 atoms): 493 s on 16 vCPUs (Intel Xeon)."]}